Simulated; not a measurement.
{"formula": "Ca0.65Sr0.35MoO4", "space_group": "I4_1/a", "property": "random alloy", "of": {"alloy": "Ca1-xSrxMoO4", "x": 0.35}, "method": {"name": "r²SCAN on a special quasirandom cell of 120 atoms, at 0 K and without the entropy of mixing; the gap is HSE06's without spin–orbit coupling, self-consistent on one k-point, plus what a dense mesh adds in the end members, and with degenerate band edges averaged", "program": "The DFT code, and icet 4.0 for the arrangement", "known_error": "In our tests on 35 oxides of early transition metals to which it gave over 4 eV, HSE06's gap was always wider than the measured one, mostly an edge of absorption, by 1.0 eV on average; in 15 alloys, mostly of tetrahedral semiconductors, its bowing was 0.2 eV off on average."}, "notes": ["A point with no name holds a band edge of an end member, and in the alloy may lie on a valley's slope.", "In our tests two codes' mixing energies differed by up to 1.3 meV per atom, which here would be 0.03 eV in the interaction parameter.", "The distances are means over each shared site's 8 nearest atoms.", "The formation energy is relative to fcc Ca, fcc Sr (ferromagnetic in r²SCAN, unlike the real metal; the moments lower that metal by about 8 meV per Sr atom), bcc Mo and O₂ molecules.", "Coordinates of k are in the reciprocal axes of the conventional cell."], "structure": {"origin_choice": 2, "cell": {"a": 5.291, "c": 11.601}, "sites": [[{"Ca": 0.65, "Sr": 0.35}, "4a", 0, 0.25, 0.125], ["Mo", "4b", 0, 0.25, 0.625], ["O", "16f", 0.146, 0.0099, 0.7085]], "relaxed_in": "r²SCAN", "starting_structure": "one between the relaxed CaMoO4 and SrMoO4, both begun in the structure of CaMoO4, which is a measured one from the Crystallography Open Database"}, "values": {"band_gap_eV": 5.0, "band_gap_with_spin_orbit_eV": 5.0, "gap_type": "direct", "valence_top_at": "Γ", "conduction_bottom_at": "Γ", "gaps_to_the_conduction_edge_at_other_points_eV": {"near k = (0.35, 0.54, 0)": 5.29}, "bowing_at_this_x_eV": 0.06, "end_members_gaps_in_this_structure_eV": {"CaMoO4": 4.88, "SrMoO4": 5.25}, "mixing_energy_meV_per_atom": 5.4, "interaction_parameter_eV_per_shared_site": 0.143, "formation_energy_eV_per_atom": -2.755, "density_g_per_cm3": 4.43, "volume_Å3_per_atom": 13.53, "volume_above_vegards_law_percent": 0.1, "mean_nearest_neighbour_distances_Å": {"Ca–O": 2.48, "Sr–O": 2.56}}, "ground_state": {"method": "r²SCAN", "program": "dft", "energy_above_hull_meV_per_atom": 5}, "notes_on_the_results": {"notes": ["The structure is the supercell's average, in CaMoO4's symmetry, and the atoms lie up to 0.13 Å from its sites. A learned potential took the relaxation's first steps, and DFT finished it."]}, "run_times": {"this_property": ["r²SCAN single point, 2 runs (12 atoms): 5 s (75 k-points, spin-polarised) and 6 s (245 k-points) on 4 vCPUs.", "r²SCAN relaxation (12 atoms, 75 k-points, 5 steps): 3 s on one H100 GPU.", "r²SCAN single point with band energies, 2 runs (12 atoms, 75 k-points): 3 s (bands at 3 k-points) and 7 s (bands at 80 k-points) on 4 vCPUs (AMD EPYC).", "The learned potential PET-MAD, first guess at the structure, which DFT may not use (12 atoms): 15 s on 4 vCPUs (AMD EPYC).", "r²SCAN single point, 4 runs (12 atoms): from 9 s (75 k-points, spin-polarised) to 10 s (200 k-points) on 4 vCPUs (AMD EPYC), summing to 37 s.", "r²SCAN relaxation (12 atoms, 75 k-points, 5 steps): 10 s on 4 vCPUs (AMD EPYC).", "r²SCAN relaxation (120 atoms, 2×2×2 k-mesh, 4 steps): 78 s on 16 vCPUs (AMD EPYC).", "r²SCAN single point with band energies, 4 runs (12 atoms): from 5 s (10 k-points, bands at 2 k-points) to 10 s (75 k-points, bands at 49 k-points) on 4 vCPUs (AMD EPYC), summing to 26 s.", "r²SCAN single point with band energies (120 atoms, 1 k-point, bands at 5 k-points): 46 s on 16 vCPUs (AMD EPYC).", "The learned potential PET-MAD, relaxations of the shaken end members, with the choice of their supercell (120 atoms): 78 s on 4 vCPUs (AMD EPYC).", "HSE06 single point with band energies, 4 runs (12 atoms, bands at 2 k-points): from 11 s (32 k-points) to 16 s (10 k-points) on 16 vCPUs (AMD EPYC), summing to 53 s.", "icet and the learned potential PET-MAD, search for a special quasirandom structure, and its relaxation to start DFT from (120 atoms): 59 s on 4 vCPUs (AMD EPYC).", "r²SCAN+SOC single point with band energies, 2 runs (12 atoms, 10 k-points, bands at 2 k-points): 11 to 12 s each on 4 vCPUs (AMD EPYC).", "HSE06 single point with unfolded bands (120 atoms, 1 k-point, bands at 2 k-points): 27 min on 16 vCPUs (AMD EPYC).", "Together these used 8.3 vCPU-hours and 3 s of an H100.", "Its runs, timed or not, include those on its pure end members."]}}